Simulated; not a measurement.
{"formula": "SrZrV2O8", "space_group": "C2/m", "property": "Seebeck coefficient against doping and temperature", "of": {"carriers": "holes"}, "method": {"name": "Boltzmann equation at a constant relaxation time, on r²SCAN's bands with spin–orbit coupling", "program": "The DFT code and BoltzTraP2 26.3.1", "known_error": "In our only tests with gaps over 1 eV in r²SCAN, on three oxides and TiCoSb, whose gaps reach 2.2 eV, it fell short of all 14 measured coefficients, typically by a third."}, "notes": ["BoltzTraP2 interpolated the bands from 149 k-points that symmetry leaves distinct, and misses further points near the edges by about 1 meV.", "Each mass is that of one parabolic band with as many holes and the same conductivity or Seebeck coefficient.", "The values without an axis are for grains of all orientations side by side. In so low a symmetry the axes are the conductivity's principal ones, which are found anew at each doping and temperature.", "While one sign of carrier conducts, the coefficient depends on how the relaxation time changes with energy, and not on its length. The second set of values has scattering in proportion to the density of states, which in doped crystals missed measurements by more, nearly always falling short, and sometimes had the wrong sign.", "Doping only moves the Fermi level in the static crystal's bands, which is crude at 10²¹ per cm³. Phonon drag and polarons are left out, and whether the crystal can be so doped or so heated isn't calculated.", "The remaining notes are on the crystal's structure and ground state.", "In our tests on thirteen oxides of pentavalent V, the gap in r²SCAN was from 13% narrower than the measured one to 30% wider, and more often wider."], "caution": "Some of these results are doubtful; see the notes after them.", "values": {"net_doping_per_cm3": [1e+18, 1e+19, 1e+20, 1e+21], "seebeck_coefficient_microvolt_per_K": {"300 K": [633, 435, 242, 92], "600 K": [732, 534, 338, 159], "900 K": [786, 588, 390, 200]}, "seebeck_coefficient_with_scattering_by_density_of_states_microvolt_per_K": {"300 K": [578, 381, 190, 36], "600 K": [664, 466, 270, 91], "900 K": [719, 520, 323, 134]}, "seebeck_coefficient_by_axis_microvolt_per_K": {"best conducting": {"300 K": [636, 438, 246, 99], "600 K": [738, 540, 344, 164], "900 K": [788, 590, 392, 200]}, "second": {"300 K": [625, 427, 234, 80], "600 K": [720, 522, 326, 149], "900 K": [779, 580, 383, 196]}, "third": {"300 K": [640, 442, 248, 84], "600 K": [728, 530, 334, 152], "900 K": [790, 592, 394, 208]}}, "conductivity_over_relaxation_time_1e18_per_ohm_m_s": {"300 K": [0.012, 0.12, 1.2, 10], "600 K": [0.01, 0.1, 0.99, 8.9], "900 K": [0.0079, 0.079, 0.78, 7.1]}, "conductivity_over_relaxation_time_by_axis_1e18_per_ohm_m_s": {"best conducting": {"300 K": [0.022, 0.22, 2.1, 20], "600 K": [0.019, 0.19, 1.9, 17], "900 K": [0.015, 0.15, 1.5, 14]}, "second": {"300 K": [0.011, 0.11, 1.1, 8.5], "600 K": [0.0085, 0.085, 0.83, 7.0], "900 K": [0.0064, 0.064, 0.63, 5.6]}, "third": {"300 K": [0.0031, 0.031, 0.32, 2.8], "600 K": [0.0027, 0.027, 0.26, 2.3], "900 K": [0.0021, 0.021, 0.21, 1.9]}}, "fermi_level_below_the_valence_band_top_eV": {"300 K": [-0.13, -0.07, 0.0, 0.11], "600 K": [-0.31, -0.2, -0.07, 0.07], "900 K": [-0.53, -0.35, -0.17, 0.02]}, "conductivity_mass_in_electron_masses": {"300 K": [2.4, 2.4, 2.4, 2.7], "600 K": [2.8, 2.8, 2.8, 3.2], "900 K": [3.6, 3.6, 3.6, 4.0]}, "seebeck_mass_in_electron_masses": {"300 K": [2.9, 2.9, 3.0, 3.3], "600 K": [3.2, 3.2, 3.2, 3.3], "900 K": [3.2, 3.2, 3.2, 3.2]}, "highest_power_factor_over_relaxation_time_1e10_W_per_m_K2_s": {"300 K": 8.9, "600 K": 23, "900 K": 28}, "doping_at_that_power_factor_per_cm3": {"300 K": 5e+20, "600 K": 1e+21, "900 K": 1e+21}, "seebeck_coefficient_at_that_power_factor_microvolt_per_K": {"300 K": 127, "600 K": 159, "900 K": 200}, "gap_of_these_bands_eV": 3.37}, "structure": {"cell": {"a": 8.75, "b": 5.747, "c": 7.368, "beta": 91.09}, "sites": [["Sr", "2a", 0, 0, 0], ["Zr", "2c", 0, 0, 0.5], ["V", "4i", 0.3661, 0, 0.7278], ["O", "4i", 0.2318, 0, 0.5587], ["O", "4i", 0.2865, 0, 0.9282], ["O", "8j", 0.025, 0.2457, 0.2911]], "relaxed_in": "r²SCAN", "starting_structure": "a calculated one, made by putting other elements into a structure from the Materials Project or the Crystallography Open Database and relaxing it with the learned potential PET-OMat"}, "ground_state": {"method": "r²SCAN", "program": "dft", "energy_above_hull_meV_per_atom": 4, "magnetic_order": "none"}, "notes_on_the_results": {"notes": ["The bands have a gap of 3.37 eV, against a gap of 3.37 eV without spin–orbit coupling.", "Within 0.3 eV of their top, the valence bands have maxima at the zone-boundary point k = (0, 0, 0.5) (one valley) and at Γ (one valley, 0.15 eV lower). Here k is in the reciprocal axes of the conventional cell. Valleys with a barrier of under 15 meV between them count as one.", "The highest power factor is sought among the dopings of 10¹⁷ to 10²¹ per cm³ that give the coefficient the carriers' own sign, and leave the Fermi level within 0.5 eV of the gap. At 600 and 900 K it is still rising at one of those limits."]}, "run_times": {"this_property": ["r²SCAN+SOC single point with band energies, 2 runs (12 atoms, 48 k-points): 12 s (bands at 60 k-points) and 15 s (bands at 121 k-points) on 16 vCPUs (AMD EPYC).", "BoltzTraP2, band interpolation and Boltzmann transport (12 atoms, 13 bands, 149 irreducible k-points): 9 s on 4 vCPUs (AMD EPYC).", "BoltzTraP2, band interpolation and search for valleys (12 atoms, 13 bands, 149 irreducible k-points): 4 s on 4 vCPUs (AMD EPYC).", "Together these used 8.1 vCPU-minutes."]}}